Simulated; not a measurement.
{"material": "amorphous SiO₂/largely crystalline HfO₂ with an oxide layer of 50% Mo and 50% Ti", "family": "dipole layers between amorphous silica and largely crystalline hafnia", "design": {"dopant": "Mo", "codopant": "Ti", "share": 50}, "added_cations_1e14_per_cm2": {"Mo": 3.63, "Ti": 3.63}, "method": "Learned potentials made this structure. NEP89 quenched the two films, and PET-MAD relaxed them, and then, with every mass set to 25 u, melted the middle of the stack at 5000 K, held it at 3200 K for 4.5 ps, cooled it to 1400 K in 9 ps and then to 100 K, and relaxed it. r²SCAN at 500 eV (PAW, Γ point, dipole correction) then relaxed it for up to 12 steps, towards 0.12 eV/Å. Atoms tagged 0 stayed where the potentials put them, and those tagged 2 moved as one body. The undoped stacks' and crystalline oxides' values were calculated beforehand in the DFT code, with the same PAW files. A threshold shift is the vacuum step of a blank, which is the same stack with a layer of HfO₂, less this stack's.", "check_against_measurements": "This method missed its check: for six elements, differences between mean shifts were 0.32 V off, where 0.25 was allowed and predicting no change gives 0.44. That supports a large change's direction, and not its size. The other quantities are unchecked. No measured shift was compared for Mo. Measured with Ti alone, in other stacks: about +0.25 V for 1 nm of its oxide (Maeng et al., Applied Physics Letters 96, 082905, 2010).", "limits": "There is no silicon channel, gate metal or fixed charge, and the layer was put at the interface by hand. The potentials have no explicit long-range electrostatics. PET-MAD's energies favour large dipoles more than r²SCAN's do, so it probably exaggerates differences between layers. The slab's free faces can set its gap. The melt's height is fixed by an assumed volume for each oxide, which the added thickness mostly repeats.", "note": "This is one small glass. Its step scatters from glass to glass by 0.6 to 1.2 V, depending on the layer, so only the mean of many is a prediction. A state's shares are as the DFT code divides it among the atoms, and another division would give other shares.", "zero_of_the_shifts": "The blank only adds HfO₂ to HfO₂, which should shift nothing, yet its vacuum step lies 0.26 ± 0.05 V from that of the stack with no layer, for an unknown cause. So the zero of these shifts is unsure by about that much, and those from the blank were mostly more negative than the measured ones.", "threshold_shift_of_all_cells_V": {"mean": -0.268, "standard_error": 0.067, "cells": 127, "mean_from_the_stack_with_no_layer": -0.002}, "r2SCAN": {"vacuum_step_hafnia_less_silica_eV": 0.657, "slab_gap_eV": 1.472, "highest_filled_state_shares": {"Si": 0.0, "O": 0.94, "Hf": 0.06, "Ti": 0.0, "Mo": 0.0}, "lowest_empty_state_shares": {"Si": 0.02, "O": 0.38, "Hf": 0.0, "Ti": 0.01, "Mo": 0.58}, "threshold_shift_V": -1.054, "largest_force_left_eV_per_angstrom": 0.073, "dopants": {"Mo": {"effective_coordination_number": 4.08, "oxygen_bond_angstrom": 1.792, "share_of_its_oxygens_on_Si": 0.18, "share_of_its_oxygens_on_Hf": 0.59}, "Ti": {"effective_coordination_number": 4.31, "oxygen_bond_angstrom": 1.866, "share_of_its_oxygens_on_Si": 0.41, "share_of_its_oxygens_on_Hf": 0.47}}, "Si_O_Si_bridges": 39, "oxygens_on_one_Si": 18, "O_O_bonds": 0}, "structure_from_the_learned_potentials": {"cell_angstrom": [10.5, 10.5, 31.0], "elements": "Si O O Si Si Si Si O O Si Si O Si O O O O O O Si O O Si O O O O Si O Si O Si O O O O O O Si O O O Si O Si O Si Si O Si O Si Si O O Si O O O O O O O Si O Si O O O O O O O O O O Hf O O O O O O Hf Hf O Hf Hf Hf Hf O Hf O O Hf Hf Hf O O O O O O Hf Hf O O O O O O O Hf O O Hf O O O O O Hf O Hf O O O O O O O Hf O Hf O Hf Hf O O O Hf O Hf Hf Ti O O O O O O O Ti O Mo Ti O O O O O O O Ti Mo O O O Mo O Mo O", "tags": "1110011111001010100011011001101010001010101110000111001010011011011101011112112112111111121112112111212211211121221112212111221212211211211122111111111111111111111111111111", "positions_angstrom": [[1.082, 0.186, 15.69], [5.872, 4.801, 16.664], [2.767, 0.031, 11.929], [3.596, 3.694, 6.725], [5.059, 10.08, 8.545], [8.768, 3.774, 12.143], [0.484, 6.296, 18.016], [1.569, 9.645, 16.817], [1.202, 5.926, 11.249], [2.267, 0.769, 13.251], [6.963, 6.134, 8.312], [6.933, 4.547, 8.603], [9.691, 9.519, 11.056], [4.485, 0.013, 5.334], [7.762, 3.726, 10.903], [4.47, 0.942, 7.849], [2.472, 4.311, 13.034], [0.477, 1.61, 7.992], [4.698, 9.013, 7.397], [1.615, 8.083, 7.184], [4.731, 8.775, 17.213], [10.125, 5.684, 9.423], [4.222, 6.594, 6.678], [8.194, 4.734, 13.349], [10.232, 3.886, 11.448], [10.227, 4.294, 7.334], [6.672, 10.283, 8.711], [4.016, 0.607, 11.048], [4.141, 6.348, 12.496], [5.058, 1.201, 6.331], [0.137, 6.765, 13.54], [3.952, 9.093, 5.933], [10.034, 10.486, 9.829], [4.401, 7.62, 5.397], [2.312, 8.982, 5.974], [0.42, 6.954, 7.111], [0.3, 8.366, 11.307], [8.428, 6.353, 7.61], [4.191, 3.216, 9.755], [5.656, 6.439, 7.42], [0.971, 1.716, 13.279], [4.059, 3.789, 8.272], [3.764, 4.792, 12.242], [3.776, 4.498, 10.655], [7.153, 3.249, 9.496], [4.502, 2.638, 5.881], [7.608, 0.792, 7.812], [0.862, 3.185, 7.809], [8.03, 2.126, 8.684], [7.653, 7.386, 11.128], [10.07, 10.364, 15.135], [0.577, 4.729, 10.332], [9.959, 5.845, 7.85], [2.048, 3.235, 6.709], [8.205, 8.899, 10.908], [10.395, 0.1, 8.246], [6.943, 6.919, 9.744], [1.39, 3.783, 9.236], [3.802, 5.15, 6.076], [4.416, 9.921, 10.01], [3.385, 1.902, 10.287], [8.996, 0.065, 7.383], [7.486, 0.127, 13.882], [5.3, 7.14, 13.311], [0.916, 9.347, 7.985], [0.057, 6.888, 11.938], [5.71, 2.659, 9.875], [6.579, 7.341, 12.342], [6.688, 1.162, 6.496], [0.099, 4.293, 14.786], [2.917, 7.122, 7.592], [8.98, 6.533, 11.556], [0.449, 6.52, 16.404], [3.544, 5.786, 20.694], [2.426, 9.679, 19.629], [6.783, 0.238, 25.666], [5.836, 2.602, 19.2], [9.472, 5.731, 18.397], [8.713, 6.014, 24.025], [6.696, 1.597, 17.608], [9.964, 3.111, 17.609], [9.977, 3.974, 23.284], [7.78, 3.441, 18.654], [5.773, 10.047, 20.772], [10.368, 3.88, 19.561], [4.186, 2.918, 21.231], [0.614, 9.854, 18.757], [5.516, 6.609, 20.867], [0.161, 2.268, 22.311], [5.311, 5.815, 24.535], [9.127, 7.542, 21.86], [5.612, 2.225, 22.679], [3.813, 2.718, 18.625], [3.624, 9.406, 24.493], [2.723, 7.838, 20.429], [10.369, 5.924, 22.684], [7.65, 7.593, 23.319], [4.008, 0.241, 21.63], [6.435, 1.666, 20.825], [4.584, 0.391, 15.944], [6.696, 4.816, 25.509], [1.39, 4.95, 18.409], [0.416, 7.515, 23.789], [5.543, 9.857, 24.475], [3.185, 4.443, 19.275], [6.792, 8.404, 21.569], [7.457, 2.681, 23.576], [6.232, 6.078, 22.684], [3.362, 6.991, 15.512], [1.241, 7.973, 21.598], [2.035, 2.478, 23.41], [1.773, 3.529, 20.604], [2.788, 0.549, 23.238], [6.109, 7.885, 24.645], [9.919, 9.61, 20.476], [7.379, 5.342, 18.132], [3.817, 7.663, 22.277], [6.429, 0.27, 22.858], [4.669, 4.101, 23.512], [7.118, 9.658, 19.295], [3.557, 6.546, 25.037], [2.927, 4.039, 22.504], [1.216, 1.228, 18.872], [8.377, 8.329, 20.037], [8.592, 9.272, 23.937], [9.936, 0.806, 23.381], [8.275, 5.133, 15.99], [8.948, 2.402, 25.615], [7.274, 6.585, 19.739], [1.884, 5.64, 23.003], [4.504, 1.292, 24.062], [1.691, 3.232, 14.526], [9.65, 2.449, 20.672], [8.226, 0.93, 24.496], [4.76, 8.272, 20.031], [10.334, 9.194, 22.615], [8.35, 4.057, 24.71], [5.598, 4.698, 19.434], [1.546, 0.918, 21.561], [1.182, 7.516, 18.835], [2.507, 7.673, 23.793], [1.502, 9.604, 23.541], [3.711, 9.088, 15.568], [2.85, 1.2, 19.978], [5.516, 10.41, 17.404], [2.1, 10.115, 14.431], [3.268, 4.194, 15.662], [8.707, 2.308, 12.861], [4.8, 0.53, 19.094], [5.22, 1.01, 12.08], [5.003, 3.814, 12.762], [5.678, 6.045, 14.542], [6.993, 4.608, 14.803], [6.384, 2.894, 14.717], [4.214, 5.573, 16.167], [5.184, 2.199, 13.494], [8.692, 1.974, 15.542], [1.385, 1.731, 15.895], [9.327, 8.495, 18.045], [9.368, 0.538, 17.852], [4.819, 8.515, 14.002], [3.398, 1.828, 13.857], [3.765, 5.871, 17.837], [9.932, 5.925, 15.024], [9.009, 0.8, 13.846], [9.72, 10.376, 12.432], [8.755, 7.741, 15.174], [6.978, 7.228, 17.189], [8.622, 2.006, 17.316], [10.161, 5.307, 20.826], [8.124, 8.419, 16.647], [7.167, 9.852, 16.365]]}, "structure_after_r2SCAN": {"cell_angstrom": [10.5, 10.5, 31.0], "elements": "Si O O Si Si Si Si O O Si Si O Si O O O O O O Si O O Si O O O O Si O Si O Si O O O O O O Si O O O Si O Si O Si Si O Si O Si Si O O Si O O O O O O O Si O Si O O O O O O O O O O Hf O O O O O O Hf Hf O Hf Hf Hf Hf O Hf O O Hf Hf Hf O O O O O O Hf Hf O O O O O O O Hf O O Hf O O O O O Hf O Hf O O O O O O O Hf O Hf O Hf Hf O O O Hf O Hf Hf Ti O O O O O O O Ti O Mo Ti O O O O O O O Ti Mo O O O Mo O Mo O", "tags": "1110011111001010100011011001101010001010101110000111001010011011011101011112112112111111121112112111212211211121221112212111221212211211211122111111111111111111111111111111", "positions_angstrom": [[1.288, 0.012, 15.734], [6.148, 4.606, 16.668], [2.892, -0.031, 11.966], [3.596, 3.694, 6.725], [5.059, 10.08, 8.545], [8.84, 3.647, 12.15], [0.796, 5.909, 18.074], [1.78, 9.408, 16.813], [1.243, 5.854, 11.268], [2.455, 0.666, 13.327], [6.963, 6.134, 8.312], [6.933, 4.547, 8.603], [9.784, 9.468, 11.071], [4.485, 0.013, 5.334], [7.797, 3.644, 10.929], [4.47, 0.942, 7.849], [2.605, 4.209, 13.129], [0.477, 1.61, 7.992], [4.698, 9.013, 7.397], [1.615, 8.083, 7.184], [4.943, 8.444, 17.245], [10.144, 5.686, 9.424], [4.222, 6.594, 6.678], [8.317, 4.625, 13.353], [10.272, 3.804, 11.411], [10.227, 4.294, 7.334], [6.672, 10.283, 8.711], [4.085, 0.574, 11.047], [4.245, 6.26, 12.558], [5.058, 1.201, 6.331], [0.264, 6.663, 13.575], [3.952, 9.093, 5.933], [10.061, 10.447, 9.828], [4.401, 7.62, 5.397], [2.312, 8.982, 5.974], [0.42, 6.954, 7.111], [0.375, 8.295, 11.307], [8.428, 6.353, 7.61], [4.196, 3.2, 9.758], [5.656, 6.439, 7.42], [1.169, 1.624, 13.371], [4.059, 3.789, 8.272], [3.847, 4.718, 12.282], [3.785, 4.462, 10.684], [7.168, 3.25, 9.506], [4.502, 2.638, 5.881], [7.608, 0.792, 7.812], [0.862, 3.185, 7.809], [8.03, 2.126, 8.684], [7.725, 7.345, 11.159], [10.293, 10.225, 15.118], [0.582, 4.71, 10.332], [9.959, 5.845, 7.85], [2.048, 3.235, 6.709], [8.288, 8.86, 10.955], [10.395, 0.1, 8.246], [7.001, 6.897, 9.763], [1.39, 3.783, 9.236], [3.802, 5.15, 6.076], [4.42, 9.885, 9.994], [3.424, 1.869, 10.3], [8.996, 0.065, 7.383], [7.712, -0.073, 13.915], [5.412, 7.034, 13.379], [0.916, 9.347, 7.985], [0.126, 6.834, 11.985], [5.721, 2.663, 9.857], [6.658, 7.28, 12.372], [6.688, 1.162, 6.496], [0.265, 4.107, 14.792], [2.917, 7.122, 7.592], [9.046, 6.491, 11.601], [0.732, 6.224, 16.47], [3.854, 5.38, 20.764], [2.721, 9.317, 19.656], [7.144, -0.182, 25.727], [6.128, 2.239, 19.329], [9.798, 5.332, 18.469], [9.074, 5.594, 24.087], [6.958, 1.224, 17.709], [10.198, 2.732, 17.715], [10.338, 3.554, 23.346], [8.002, 3.095, 18.661], [6.116, 9.641, 20.838], [10.797, 3.44, 19.628], [4.583, 2.492, 21.288], [0.89, 9.521, 18.846], [5.823, 6.224, 20.954], [0.511, 1.855, 22.402], [5.671, 5.394, 24.597], [9.49, 7.112, 21.92], [5.982, 1.809, 22.754], [4.138, 2.352, 18.679], [3.984, 8.985, 24.555], [3.052, 7.468, 20.458], [10.733, 5.504, 22.751], [8.01, 7.172, 23.381], [4.349, -0.174, 21.684], [6.809, 1.258, 20.892], [4.673, 0.141, 16.138], [7.056, 4.395, 25.571], [1.737, 4.559, 18.375], [0.776, 7.095, 23.851], [5.904, 9.436, 24.537], [3.55, 4.115, 19.264], [7.136, 7.998, 21.641], [7.818, 2.26, 23.638], [6.584, 5.662, 22.738], [3.518, 6.756, 15.584], [1.602, 7.59, 21.654], [2.396, 2.057, 23.472], [2.2, 3.09, 20.605], [3.148, 0.129, 23.3], [6.469, 7.465, 24.707], [10.245, 9.235, 20.564], [7.689, 5.018, 18.175], [4.183, 7.254, 22.32], [6.789, -0.15, 22.92], [5.03, 3.681, 23.574], [7.459, 9.236, 19.354], [3.917, 6.126, 25.099], [3.298, 3.63, 22.548], [1.488, 0.894, 18.955], [8.716, 7.918, 20.132], [8.952, 8.851, 23.998], [10.296, 0.386, 23.442], [8.534, 4.953, 16.003], [9.308, 1.981, 25.676], [7.602, 6.186, 19.817], [2.244, 5.22, 23.065], [4.864, 0.872, 24.124], [1.895, 3.1, 14.648], [9.997, 2.082, 20.761], [8.586, 0.51, 24.558], [5.095, 7.884, 20.077], [10.691, 8.783, 22.7], [8.71, 3.637, 24.772], [5.866, 4.349, 19.47], [1.89, 0.516, 21.628], [1.526, 7.114, 18.888], [2.867, 7.253, 23.855], [1.862, 9.184, 23.603], [3.801, 8.85, 15.704], [3.161, 0.847, 20.047], [5.714, 10.09, 17.465], [2.303, 9.985, 14.465], [3.523, 3.987, 15.762], [8.829, 2.195, 12.892], [5.11, 0.16, 19.197], [5.346, 0.96, 12.011], [5.121, 3.751, 12.728], [5.859, 5.925, 14.58], [7.187, 4.484, 14.845], [6.564, 2.77, 14.661], [4.463, 5.391, 16.224], [5.352, 2.142, 13.432], [8.857, 1.782, 15.591], [1.604, 1.55, 15.98], [9.663, 8.126, 18.172], [9.615, 0.156, 17.792], [4.909, 8.384, 14.089], [3.617, 1.699, 13.917], [4.08, 5.653, 17.915], [10.156, 5.762, 15.094], [9.194, 0.683, 13.89], [9.916, 10.338, 12.426], [9.038, 7.561, 15.363], [7.278, 6.957, 17.33], [8.842, 1.668, 17.372], [10.65, 4.886, 20.875], [8.376, 8.207, 16.833], [7.331, 9.552, 16.411]]}, "run_times": ["melt and quench of 2 cells with the learned potential PET-MAD, 64 runs (172 atoms): 2,129 to 6,232 s each on 4 vCPUs (AMD EPYC, Intel Xeon).", "r²SCAN relaxation, 128 runs (172 atoms): 163 to 1,168 s each on 16 vCPUs (AMD EPYC, Intel Xeon).", "HSE06 single point, 4 runs (172 atoms): 788 to 1,011 s each on 16 vCPUs (AMD EPYC)."]}